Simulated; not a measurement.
{"material": "amorphous Zr₈₃Hf₁₇ oxide", "nominal_atomic_percent": {"Hf": 5.67, "O": 66.67, "Zr": 27.67}, "how_its_cells_were_made": "The learned potential PET-MAD-S 1.6 cooled 6 melts of about 101 atoms (starting temperature 3600 to 4400 K) at 80 to 290 K/ps, with its pressure corrected to DFT's, to 45% of their starting temperature, and then to 300 K in a few ps. VASP, in r²SCAN+rVV10 without spin, then relaxed each glass's atoms and volume at 0 K. Springs kept the hot anions from pairing. So fast a quench leaves more disorder than a real glass has, and the composition may really crystallise or unmix.", "cell": "Number 1 of 6. One cell's values scatter about the glass's.", "atoms_in_the_cell": {"Hf": 6, "O": 68, "Zr": 28}, "structure": {"method": "A learned potential's quench, last relaxed in r²SCAN+rVV10 by our DFT code.", "cubic_cell_side_angstrom": 10.81, "positions_angstrom": {"Hf": [[3.98, 6.78, 5.9], [0.81, 10.08, 8.68], [4.13, 6.34, 9.59], [2.45, 0.78, 1.91], [9.09, 1.11, 3.36], [6.63, 4.23, 10.56]], "O": [[5.53, 2.52, 9.58], [3.11, 2.2, 3.21], [6.96, 0.36, 3.12], [3.55, 2.34, 0.62], [5.5, 8.45, 2.01], [7.9, 5.58, 9.41], [3.49, 7.62, 0.28], [1.25, 2.39, 1.47], [2.61, 9.95, 3.32], [4.62, 0.22, 4.62], [10.45, 5.52, 2.09], [5.87, 7.53, 9.87], [10.48, 2.66, 10.11], [7.64, 5.18, 4.08], [8.34, 0.53, 5.3], [4.2, 1.91, 6.6], [2.03, 4.52, 3.79], [9.67, 2.98, 6.51], [5.53, 5.02, 8.9], [5.4, 2.98, 4.58], [0.22, 8.35, 7.9], [8.51, 4.37, 0.88], [6.99, 3.65, 7.12], [7.94, 0.04, 8.82], [10.21, 10.52, 10.13], [1.66, 3.15, 6.14], [6.06, 6.6, 5.9], [0.65, 7.99, 2.25], [5.15, 10.41, 9.71], [4.51, 7.12, 7.78], [8.48, 5.97, 6.79], [1.21, 1.36, 8.3], [2.18, 6.18, 9.19], [4.5, 4.69, 2.98], [10.16, 3.04, 3.41], [0.73, 7.95, 4.83], [0.71, 10.58, 1.84], [2.95, 3.54, 8.77], [8.01, 2.98, 9.53], [6.52, 5.69, 1.47], [10.26, 5.72, 4.82], [10.73, 5.17, 7.81], [6.62, 8.78, 4.31], [4.16, 10.64, 1.28], [1.95, 6.35, 6.29], [3.93, 4.67, 6.42], [2.01, 0.11, 6.02], [3.95, 7.18, 3.81], [7.18, 0.14, 0.47], [2.43, 6.09, 1.91], [1.34, 4.46, 0.28], [1.32, 8.78, 10.41], [9.37, 9.9, 2.74], [10.21, 7.13, 0.04], [10.17, 10.78, 7.28], [10.81, 0.65, 4.42], [4.01, 8.82, 5.75], [7.44, 8.47, 8.02], [9.04, 8.38, 5.84], [4.31, 5.03, 0.38], [8.34, 7.42, 2.88], [6.2, 0.0, 6.69], [6.29, 2.85, 1.31], [2.16, 0.42, 10.54], [9.19, 1.7, 1.4], [8.19, 8.54, 0.54], [7.77, 2.63, 3.99], [2.9, 9.8, 8.39]], "Zr": [[10.4, 9.17, 0.83], [4.5, 9.23, 3.76], [6.9, 9.35, 9.84], [5.11, 3.3, 7.73], [8.24, 10.11, 6.89], [7.39, 9.32, 2.4], [0.97, 6.3, 3.52], [1.35, 6.63, 0.21], [3.34, 3.26, 4.87], [3.87, 10.63, 6.68], [3.38, 9.59, 10.38], [0.68, 9.63, 3.76], [6.4, 3.94, 3.06], [4.6, 6.57, 1.89], [7.74, 7.15, 4.86], [2.85, 3.96, 1.79], [8.81, 4.2, 8.05], [8.67, 6.37, 1.19], [10.36, 3.52, 1.33], [10.58, 7.05, 6.58], [1.86, 4.73, 7.5], [8.85, 1.27, 10.25], [6.69, 6.62, 7.95], [6.36, 1.16, 5.0], [0.48, 1.42, 6.34], [9.17, 4.01, 4.83], [1.75, 2.39, 10.01], [5.38, 1.26, 0.34]]}}, "density": {"method": "The volume that VASP's r²SCAN+rVV10 gave after the learned potential's quench.", "known_error": "It was 4% from the measured density (root mean square) in 45 oxide glasses and dense films.", "g_per_cm3": 6.2}, "thermal_conductivity": {"method": "Calculated by the harmonic theory of Allen and Feldman, in r²SCAN+rVV10 without spin, by our plane-wave PAW DFT code. That relaxed the cell's atoms again at its volume, to 0.003 eV/Å, and found its force constants by perturbation theory, at 500 eV and Γ. They were interpolated to 4×4×4 wavevectors, with the long-ranged forces of the Born charges. A mode's diffusivity sums its couplings to the others by the heat flux, and we gave that sum's delta function a Gaussian's standard deviation of 1.1 meV, which is four spacings of the lower half of the modes. The modes have Bose–Einstein statistics, and the structure is frozen at every temperature. Anharmonicity, the long free paths of sound waves, any electrons' heat and a film's interfaces are left out.", "known_error": "It usually reads low, and it failed its check on films. For about 55 bulk oxide glasses at room temperature, it gave a median 0.8 of the measured value, and 0.65 to 1.1 for eight in ten. About a quarter of those were measured as diffusivities, which we multiplied by our own heat capacities. For 19 oxide and nitride films the median was 0.8 too, but that range was 0.5 to 1.6, and it predicted the changes between one laboratory's films no better than assuming none. In–Zn and In–Ga–Zn oxides read 0.45 to 0.75, and no oxide of Hf or Zr could be checked. Other temperatures are nearly unchecked, and the cold values can be much lower still, as Si₃N₄'s was at 100 K.", "at_300_k_w_per_m_k": 0.994, "along_x_y_and_z_at_300_k_w_per_m_k": [0.976, 1.08, 0.927], "by_temperature_w_per_m_k": {"100 K": 0.46, "150 K": 0.667, "200 K": 0.816, "250 K": 0.921, "300 K": 0.994, "400 K": 1.09, "500 K": 1.13, "600 K": 1.16}}, "dielectric_response": {"method": "Perturbation theory in r²SCAN+rVV10 by our DFT code, on a shifted 2×2×2 mesh, with the ions' part from the harmonic modes at Γ. One soft mode can dominate that part in a cell.", "known_error": "These weren't themselves checked against measurements. In 356 oxide cells both constants were a median 2% above those of a method in VASP, whose static constant erred by about 25% against measured oxides. That one was 1.6 to 1.8 times too high for five of nine films with much La or Zr, and only 0.4 to 0.6 of the four highest measured constants, those of Nb₂O₅, SrTa₂O₆, LaLuO₃ and a bismuth borate.", "electronic_dielectric_constant": 4.73, "static_dielectric_constant": 24.0, "mean_born_charges_e": {"Hf": 5.13, "O": -2.6, "Zr": 5.21}}, "notes_on_the_results": {"remarks": ["3 of the 6 melts showed Bragg peaks at first, and ended amorphous only when cooled again, faster."]}, "run_times": ["r²SCAN+rVV10 relaxation, perturbation theory with a field and Allen–Feldman sums in our DFT code (102 atoms): 595 s on 16 vCPUs (AMD EPYC)."]}